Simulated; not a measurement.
{"formula": "Y2Ni2Si", "space_group": "C2/c", "property": "orbital make-up of the electronic states", "method": {"name": "r²SCAN, with Löwdin's projections of the states", "program": "our DFT code", "known_error": "In our tests on 61 crystals, our DFT code and VASP agreed within 0.05 eV on a centre and 1 point on a share nine times in ten, but another choice of orbitals often changes a share by 10 to 60% of itself, and typically moves a centre by 0.1 eV, or by 0.3 for an early metal's d and 0.7 for a metal's p."}, "notes": ["Our DFT code projects the states on free atoms' orbitals, made orthogonal by Löwdin's method, and our own script averages over energy, so counts and shares are approximate.", "A shell's centre is the mean energy of the middle 80% of its filled states, over all its element's atoms, and its marks are the means around their 10% and 90% points. Its count includes its share of the bonds, so a formally empty shell has one too.", "Energies are from the Fermi level, and states are counted down to −12 eV, or −17 for Y 4d and Si 3p. A shell may have gaps between its marks, so its centre is a mean and needn't be a level. Weight in a distant band can pull a mark far out, and the centre too.", "Densities of states are of both spins, and are converged to about 5%, except beside narrow peaks and in dips. Those at the Fermi level are averaged over about 0.1 eV, so beside a steep edge they take in its tail.", "The rest of the states lies in shells that aren't named, such as most elements' outer s, or in no orbital, as between the atoms. Most metals' empty p shells aren't projected on, so their neighbours' counts and shares take in part of that weight.", "The d shell of Y is wide enough to take in part of the neighbours' states, so its weight in the filled states and at the Fermi level can be too high."], "caution": "The crystal's structure or ground state is in some doubt; see the notes after the results.", "values": {"filled_shells": {"Y 4d": {"electrons_per_atom": 2.2, "centre_eV": -2.38, "lower_mark_eV": -5.6, "upper_mark_eV": -0.4}, "Ni 3d": {"electrons_per_atom": 8.9, "centre_eV": -2.14, "lower_mark_eV": -3.2, "upper_mark_eV": -1.2}, "Si 3p": {"electrons_per_atom": 3.2, "centre_eV": -3.27, "lower_mark_eV": -5.2, "upper_mark_eV": -0.7}}, "states_at_the_fermi_level_per_eV_per_atom": 0.61, "mean_states_per_eV_per_atom_in_ranges_from_the_fermi_level": {"−1.5 to 0 eV": 0.76, "−0.3 to 0 eV": 0.61, "0 to 0.3 eV": 0.69, "0 to 1.5 eV": 0.8}, "shares_at_the_fermi_level_percent": {"Y 4d": 46, "Ni 3d": 26, "Si 3p": 12, "the rest": 16}, "states_at_the_fermi_level_per_eV_per_atom_of_its_element": {"Y 4d": 0.7, "Ni 3d": 0.4, "Si 3p": 0.35}}, "structure": {"cell": {"a": 9.042, "b": 5.345, "c": 7.532, "beta": 102.85}, "sites": [["Y", "8f", 0.1516, 0.1308, 0.152], ["Ni", "8f", 0.1275, 0.372, 0.4999], ["Si", "4e", 0, 0.6304, 0.25]], "relaxed_in": "r²SCAN", "starting_structure": "a calculated one from the Alexandria database"}, "ground_state": {"method": "r²SCAN", "program": "our DFT code", "energy_above_hull_meV_per_atom": 20, "magnetic_order": "none"}, "notes_on_the_results": {"notes": ["Within 1.5 eV of the Fermi level the density of states, per eV and atom and averaged over about 0.1 eV, is highest (1.74) at the lower end of that range. Within 1.5 eV of the Fermi level it is lowest (0.36) at −1.00 eV.", "The remaining notes are on the crystal's structure and ground state.", "Another structure of this formula, one built by analogy with a form of Y₂Ni₂Sn, in space group Immm, lies 11 meV per atom below the crystal."]}, "run_times": {"this_property": ["Our DFT code, r²SCAN single point with density of states (10 atoms, 320 k-points, 2,025-point k-mesh for the density of states): 32 s on 16 vCPUs (AMD EPYC)."]}}